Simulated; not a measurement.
{"formula": "LaTcSiN", "space_group": "P4/nmm", "property": "relaxed structure and formation energy", "method": {"name": "r²SCAN", "program": "dft", "known_error": "On compounds other than oxides and halides in our tests, it missed measured formation enthalpies by 0.06 eV per atom and volumes by 1.6% on average. Its competing phases and elements may have used any of our builds. Put on one zero, their energies agreed within 0.13 meV per atom in nine of ten, but about one magnetic run in fifty ended in another state."}, "notes": ["A learned potential took the relaxation's first steps, and DFT finished it. No distortion of lower symmetry was looked for, except any that an order of spins or orbitals brings, so the crystal may be unstable against one.", "The hull is built from a list of measured and predicted phases of these elements, in the same method. Most of those were relaxed by a learned potential and then loosely by DFT, which in a few left the potential's cell as it was.", "In our tests the cohesive energies of 22 transition metals missed by 0.4 eV per atom on average, and a compound carries its elements' errors in proportion.", "The density takes Tc's mass number as 98.", "The states at the Fermi level are averaged over about 0.1 eV.", "The formation energy is relative to double hcp La, hcp Tc, diamond Si and N₂ molecules.", "Our list of phases has no other structure of this formula, so none was compared.", "Technetium has no stable isotope, so this crystal is radioactive."], "values": {"formation_energy_eV_per_atom": -1.071, "energy_above_hull_meV_per_atom": 0, "cohesive_energy_eV_per_atom": 5.98, "band_gap_eV": 0.0, "states_at_fermi_level_per_eV_per_atom": 0.38, "unenhanced_sommerfeld_coefficient_mJ_per_K2_per_mol_of_atoms": 0.91, "density_g_per_cm3": 6.92, "volume_Å3_per_atom": 16.73, "magnetic_order": "none", "dimensions_of_bonding": 3, "is_polar": false, "nearest_neighbours_Å": {"Si–N": 1.77, "Tc–Si": 2.43, "La–N": 2.45}, "neighbours": {"La": "5 N (1 at 2.45 and 4 at 2.79 Å), 4 Si at 3.19 Å, 4 Tc at 3.58 Å and 8 La (4 at 3.84 and 4 at 3.93 Å)", "Tc": "4 Si at 2.43 Å, 4 Tc at 2.78 Å and 4 La at 3.58 Å", "Si": "1 N at 1.77 Å, 4 Tc at 2.43 Å and 4 La at 3.19 Å", "N": "1 Si at 1.77 Å and 5 La (1 at 2.45 and 4 at 2.79 Å) [NSiLa₅ octahedron, uneven bonds, angles 86 to 94°]"}, "shortest_distances_of_other_pairs_Å": {"Si–Si": 3.93}, "lowest_mixture_of_other_formulas": [{"formula": "La5Si3N9", "space_group": "Cmce", "share_of_atoms": 0.386, "formation_energy_eV_per_atom": -1.586, "structure_is_from": "the Materials Project"}, {"formula": "LaTc4Si2", "space_group": "Cmmm", "share_of_atoms": 0.371, "formation_energy_eV_per_atom": -0.543, "structure_is_from": "OQMD"}, {"formula": "LaTcSi2", "space_group": "P-1", "share_of_atoms": 0.151, "formation_energy_eV_per_atom": -0.73, "structure_is_from": "our own calculations"}, {"formula": "LaN", "space_group": "I4mm", "share_of_atoms": 0.091, "formation_energy_eV_per_atom": -1.531, "structure_is_from": "our own calculations"}], "energy_above_that_mixture_meV_per_atom": -7}, "structure": {"origin_choice": 2, "cell": {"a": 3.934, "c": 8.646}, "sites": [["La", "2c", 0.25, 0.25, 0.3466], ["Tc", "2a", 0.75, 0.25, 0], ["Si", "2c", 0.25, 0.25, 0.8348], ["N", "2c", 0.25, 0.25, 0.6298]], "relaxed_in": "r²SCAN", "before_relaxation": {"source": "a calculated one from the Alexandria database", "space_group": "P4/nmm", "origin_choice": 2, "cell": {"a": 3.954, "c": 8.643}, "sites": [["La", "2c", 0.25, 0.25, 0.3461], ["Tc", "2a", 0.75, 0.25, 0], ["Si", "2c", 0.25, 0.25, 0.8335], ["N", "2c", 0.25, 0.25, 0.6279]]}}, "notes_on_the_results": {"notes": ["Through its 5 N, La shares edges with 8 La, and corners with 4 La (La–N–La 172°). That count leaves out Tc and Si.", "The LaN in the mixture lies 12 meV per atom below a measured form, which is in space group Fm-3m (COD 1537959).", "No lower state came from starting with parallel or opposed spins. The relaxation ended with a net 0.07 μB in its cell of 8 atoms, which counts as only a trace, so the final run had no spin."]}, "run_times": {"relaxation_and_ground_state": ["The learned potential PET-MAD, first guess at the structure, which DFT may not use (8 atoms): 15 s on 4 vCPUs (Intel Xeon).", "r²SCAN single point, 10 runs (8 atoms): from 8 s (300 k-points, light settings) to 31 s (300 k-points, spin-polarised, light settings) on 4 vCPUs (Intel Xeon), summing to 2.7 min.", "r²SCAN single point, 3 runs (16 atoms, spin-polarised, light settings): from 11 s (200 k-points) to 22 s (196 k-points) on 16 vCPUs (Intel Xeon), summing to 50 s.", "r²SCAN relaxation, 3 runs (8 atoms): from 12 s (648 k-points, 4 steps) to 21 s (294 k-points, spin-polarised, 7 steps) on 16 vCPUs (Intel Xeon), summing to 54 s.", "r²SCAN single point with band energies (8 atoms, 300 k-points, bands at 160 k-points): 25 s on 4 vCPUs (Intel Xeon).", "Together these used 41 vCPU-minutes."]}}